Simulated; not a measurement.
{"formula": "Nb6MoRu3", "space_group": "P2_1/m", "property": "Mössbauer parameters", "of": {"nucleus": "99Ru"}, "method": {"name": "r²SCAN", "program": "dft", "known_error": "In our tests its isomer shifts missed 11 measured ones by 0.06 mm/s on average, of a range of 1.9."}, "notes": ["The parameters are for atoms at rest. Velocities are for the γ ray of 89.4 keV. The coupling is eQVzz, for the excited level's tabulated quadrupole moment Q of +231 mb (Stone, IAEA, INDC(NDS)-0833, 2021). A site's number counts its element's sites in the structure's order.", "The isomer shift is against Ru metal, from the density at the nucleus by a straight line that is fitted to the measured shifts of 11 sites. Four of those are complex ions, which we calculated in salts of our own choice. We haven't compared this nucleus's calculated couplings with measured ones."], "values": {"sites": {"Ru1": {"isomer_shift_mm_per_s": 0.0, "quadrupole_coupling_mm_per_s": -0.21, "Vzz_1e21_V_per_m2": -2.68, "asymmetry": 0.09, "Vzz_axis": "at 56° to its shortest bond (to Nb)"}, "Ru2": {"isomer_shift_mm_per_s": 0.05, "quadrupole_coupling_mm_per_s": -0.07, "Vzz_1e21_V_per_m2": -0.92, "asymmetry": 0.2, "Vzz_axis": "at 82° to its shortest bond (to Nb)"}, "Ru3": {"isomer_shift_mm_per_s": 0.0, "quadrupole_coupling_mm_per_s": -0.47, "Vzz_1e21_V_per_m2": -6.02, "asymmetry": 0.02, "Vzz_axis": "at 53° to its shortest bond (to Nb)"}}, "mean_isomer_shift_mm_per_s": 0.02}, "structure": {"cell": {"a": 7.827, "b": 4.508, "c": 9.612, "beta": 105.78}, "sites": [["Nb", "2e", 0.0496, 0.25, 0.3995], ["Nb", "2e", 0.2532, 0.25, 0.0003], ["Nb", "2e", 0.3476, 0.25, 0.3039], ["Nb", "2e", 0.4489, 0.25, 0.6012], ["Nb", "2e", 0.6488, 0.25, 0.1989], ["Nb", "2e", 0.8496, 0.25, 0.8011], ["Mo", "2e", 0.5489, 0.25, 0.8985], ["Ru", "2e", 0.145, 0.25, 0.6991], ["Ru", "2e", 0.7578, 0.25, 0.4969], ["Ru", "2e", 0.9492, 0.25, 0.101]], "relaxed_in": "r²SCAN", "starting_structure": "a calculated one from the Alexandria database"}, "ground_state": {"method": "r²SCAN", "program": "dft", "energy_above_hull_meV_per_atom": 12, "magnetic_order": "none"}, "notes_on_the_results": {"notes": ["At Ru1, a coarser mesh of k-points changes the quadrupole coupling by 0.01 mm/s.", "At Ru2, a coarser mesh of k-points changes the quadrupole coupling by 0.01 mm/s.", "By Löwdin's projections, Ru1's d orbitals hold 7.30 electrons, and dxy + dx²−y² − (dxz + dyz)/2 − dz² is +0.01, with z along the axis of Vzz; Ru2's d orbitals hold 7.26 electrons, and dxy + dx²−y² − (dxz + dyz)/2 − dz² is 0.00, with z along the axis of Vzz; Ru3's d orbitals hold 7.30 electrons, and dxy + dx²−y² − (dxz + dyz)/2 − dz² is 0.00, with z along the axis of Vzz. These counts move charge from anions to cations, so they compare only between sites with like neighbours, and to about 0.03 electron. A positive imbalance makes Vzz more positive, but uneven p orbitals, which aren't counted, often outweigh it."]}, "run_times": {"this_property": ["r²SCAN single point with electric field gradients, 2 runs (20 atoms): 16 s (270 k-points) and 66 s (576 k-points) on 16 vCPUs.", "r²SCAN single point (20 atoms, 270 k-points): 94 s on 16 vCPUs (Intel Xeon).", "Together these used 47 vCPU-minutes."]}}